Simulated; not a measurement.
{"formula": "CuGe12Si16P3", "space_group": "P1", "property": "refractive index and optical absorption", "method": {"name": "r²SCAN by independent particles, moved to HSE06's gap, without excitons, local fields, phonons or spin–orbit coupling", "program": "dft", "known_error": "In our tests on 54 crystals with direct gaps over 1.2 eV, it missed the refractive index measured below the gap by 3% on average, while Abbe numbers were about a quarter too high, and absorption near the edge was often only half the measured."}, "notes": ["Local fields, which are strong in a molecule or a molecular ion, would lower the index most along its bonds, and can halve the birefringence.", "The onsets share the error of HSE06's gap. In our tests on 80 compounds of Cu or Ag, HSE06 missed the measured gap by 0.35 eV on average, and was usually too narrow.", "The remaining notes are on the crystal's structure and ground state.", "In an intermetallic compound, boride, carbide or silicide of a transition metal, the gap in r²SCAN can be too wide as well as too narrow."], "caution": "Some of these results are doubtful; see the notes after them.", "values": {"refractive_index_at_long_wavelengths": 3.69, "electronic_permittivity": 13.6, "refractive_index_at_589_nm": 4.42, "refractive_index_at_589_nm_by_polarisation": {"at 23° from a": 4.32, "at 38° from c": 4.47, "at 51° from b": 4.48}, "birefringence_at_long_wavelengths": 0.073, "birefringence_at_589_nm": 0.164, "abbe_number": null, "onset_of_direct_absorption_at_1_per_μm_eV": 1.08, "onset_above_band_gap_eV": 0.49, "onset_of_direct_absorption_at_10_per_μm_eV": 2.05, "direct_absorption_at_589_nm_per_μm": 11, "efficiency_of_an_ideal_solar_cell_0.5_μm_thick_by_direct_absorption_percent": 12.8}, "structure": {"cell": {"a": 6.719, "b": 10.271, "c": 10.274, "alpha": 81.73, "beta": 83.77, "gamma": 70.95}, "sites": [["Cu", "1a", 0.0025, 0.0008, -0.0011], ["Ge", "1a", 0.3537, 0.8012, 0.3449], ["Ge", "1a", 0.3541, 0.6704, 0.7226], ["Ge", "1a", 0.3643, 0.2878, 0.852], ["Ge", "1a", 0.486, 0.1821, 0.4218], ["Ge", "1a", 0.4929, 0.5605, 0.2978], ["Ge", "1a", 0.4986, 0.0463, 0.8004], ["Ge", "1a", 0.8581, 0.6127, 0.9139], ["Ge", "1a", 0.8601, 0.3513, 0.6588], ["Ge", "1a", 0.8801, 0.9806, 0.8011], ["Ge", "1a", 0.9755, 0.3707, 0.8706], ["Ge", "1a", 0.9828, 0.1142, 0.605], ["Ge", "1a", 0.9866, 0.5002, 0.486], ["Si", "1a", 0.3584, 0.0408, 0.5968], ["Si", "1a", 0.359, 0.5483, 0.0939], ["Si", "1a", 0.3618, 0.168, 0.2119], ["Si", "1a", 0.3629, 0.4191, 0.4711], ["Si", "1a", 0.4845, 0.4311, 0.6757], ["Si", "1a", 0.4899, 0.8114, 0.5496], ["Si", "1a", 0.5006, 0.312, 0.0503], ["Si", "1a", 0.5027, 0.9304, 0.1684], ["Si", "1a", 0.861, 0.7349, 0.5354], ["Si", "1a", 0.8641, 0.1051, 0.3976], ["Si", "1a", 0.8716, 0.8633, 0.153], ["Si", "1a", 0.8713, 0.4782, 0.2801], ["Si", "1a", 0.9752, 0.8718, 0.36], ["Si", "1a", 0.9745, 0.7547, 0.7368], ["Si", "1a", 0.9838, 0.6295, 0.1183], ["Si", "1a", 0.9862, 0.2481, 0.2291], ["P", "1a", 0.3529, 0.9194, 0.9779], ["P", "1a", 0.4792, 0.6939, 0.9305], ["P", "1a", 0.8644, 0.2235, 0.0376]], "relaxed_in": "r²SCAN", "starting_structure": "a calculated one from the Open Quantum Materials Database"}, "ground_state": {"method": "r²SCAN", "program": "dft", "energy_above_hull_meV_per_atom": 70, "magnetic_order": "none"}, "notes_on_the_results": {"notes": ["Every transition is moved up by 0.36 eV, which makes the least direct gap 0.80 eV, as in HSE06. The band gap in HSE06 is 0.59 eV, and without phonons nothing is absorbed between the two.", "The transition across r²SCAN's least direct gap, at Γ, is weak: its Kane energy 2|p|²/m is 0.01 eV, as a mean over polarisations. The first transition at that point whose mean Kane energy is 1 eV or more lies 1.02 eV higher.", "Some polarisation reaches 1 per μm at 1.00 eV, and at 1.22 eV all of them do, a spread of 0.23 eV. The first polarisation lies at 44° from a and the last at 40° from b, 82° apart. In between, the strongest absorption falls back to 1.8 per μm, at 1.16 eV.", "Up to 8 eV, the mean ε₂, smoothed, has a peak of 27 at 4.4 eV.", "Light of 589 nm lies above the direct gap, so the index there is the real part of a complex one, which we haven't tested and which can change fast with the wavelength. The mean index rises by 0.1617 from 656 to 486 nm, for an Abbe number of 21.2, which doesn't count, since the crystal absorbs at or near those wavelengths.", "Sunlight (AM1.5G) offers 62.8 mA/cm² above the band gap of 0.59 eV, of which a film 500 nm thick on a mirror, with no reflection at its front, absorbs 44.6 by direct transitions. With only the radiative loss of a perfect absorber with that gap, a film's efficiency would be 12.8%."]}, "run_times": {"this_property": ["HSE06 single point with band energies, 2 runs (32 atoms, 18 k-points): 89 s (bands at 10 k-points) and 3.1 min (bands at 7 k-points) on 32 vCPUs.", "r²SCAN single point with independent-particle optics, 2 runs (32 atoms, 60 k-points): 90 s (1 k-point for the optics, 39 empty bands) and 38 min (126 empty bands) on 16 vCPUs (AMD EPYC).", "Together these used 13 vCPU-hours."]}}